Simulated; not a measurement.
{"formula": "Sc2Fe3Rh", "space_group": "P6_3/mmc", "property": "optical response and colour of a metal", "method": {"name": "r²SCAN", "program": "dft", "known_error": "In our tests on 21 metals, its reflectance near 633 nm missed the measured one by 4 percentage points in the median, but by 19 to 28 in copper, TiN and AuAl₂, and in an earlier test by 38 in VN."}, "notes": ["The spectrum is that of independent particles, without local fields or spin–orbit coupling. The free electrons' damping isn't calculated, but taken as 0.1 eV. The transitions between bands are smeared by 0.1 eV, and their lifetimes, which would smooth peaks and dips, are left out.", "A reflectance is a flat surface's at normal incidence, and the colour is that of its mirror reflection in daylight. They and ε are means over polarisations. The film is free-standing and has that mean ε, and the sunlight is AM1.5G. The sphere is far smaller than the wavelength, and a value for a range is a mean over photon energy. The dip is the lowest clear local minimum from 390 to 750 nm, and its place is only rough.", "These are the figures of the magnetic order that is given, and can change much with that order. The plasma energy and colour can be far off if the moments are false.", "The lowest plasmon is taken as the first energy at which ε₁ rises through zero with an ε₂ under 2, or under 5 if that zero is sharp. The strongest peak of energy loss can lie far higher. Over 8 eV ε₁ often grazes zero, so the plasmon can be many eV wide, and another zero could have counted. Its energy hasn't been tested against measurement.", "The remaining notes are on the crystal's structure and ground state.", "r²SCAN puts the magnetic metals Cr, Fe and Co too low in energy beside many of their compounds, so one that has been made can seem unstable, most of all where that element is among its competing phases.", "r²SCAN can give a metal moments that are too large, or that the real one lacks, and can choose the wrong order."], "structure": {"cell": {"a": 5.001, "c": 8.427}, "sites": [["Sc", "4f", "1/3", "2/3", 0.0626], ["Fe", "6h", 0.8291, 0.6582, 0.25], ["Rh", "2a", 0, 0, 0]], "relaxed_in": "r²SCAN", "starting_structure": "a calculated one from the Alexandria database"}, "values": {"unscreened_plasma_energy_of_free_electrons_eV": 2.78, "least_unscreened_plasma_energy_over_polarisations_eV": 2.66, "polarisation_of_plasmon_and_onset": "along c", "lowest_plasmon_eV": 9.46, "interband_onset_eV": null, "reflectance_percent": {"450 nm": 51, "550 nm": 50, "633 nm": 59, "650 nm": 60}, "permittivity_at_633_nm": {"ε1": -5.2, "ε2": 19}, "dip_in_reflectance": {"wavelength_nm": 550, "reflectance_percent": 50}, "interband_ε2": {"0.5 eV": 54, "0.75 eV": 72, "1 eV": 48, "1.25 eV": 41, "1.5 eV": 33, "2 eV": 18, "3 eV": 17, "5 eV": 8.1}, "plasmonic_quality_−ε1/ε2_at_633_nm": 0.28, "colour_CIELAB": {"L*": 77, "a*": 4, "b*": 1, "C*": 4}, "sunlight_absorbed_by_an_opaque_piece_percent": 40, "daylight_through_a_10_nm_film_percent": 26, "width_of_hyperbolic_range_eV": 0.0, "absorption_of_a_small_sphere_in_water_um2_per_um3": {"400 to 700 nm": 15, "700 to 1350 nm": 4.0}, "mean_interband_ε2_from_800_to_2500_nm": 51}, "ground_state": {"method": "r²SCAN", "program": "dft", "energy_above_hull_meV_per_atom": 78, "magnetic_order": "ferrimagnetic"}, "notes_on_the_results": {"notes": ["The free electrons' plasma energy is 2.78 eV (2.7 across c and 3.0 along c). The plasmon is given for light polarised along c, where the crystal conducts best. That polarisation's ε₁ first rises through zero at 0.39 eV, but with an ε₂ of 57 that is too damped to count as a plasmon. The lowest zero that is sharp, or has little loss, is the plasmon at 9.46 eV.", "Up to 8 eV, the mean ε₂ of the transitions between bands has a local peak of 73 at 0.7 eV. For light polarised along c, the ε₂ of the transitions between bands is already over 1 at 0.3 eV, the lowest energy that is looked at, so no onset is given. A clear window, in which it stays under 1 just above the plasmon, is looked for only where the plasmon lies under 5 eV.", "The absorption of a small sphere of it in water has no strong, clear peak between 0.5 and 5 eV, but rises to 66 μm² per μm³ by 5 eV. The sphere's plasmon needs ε₁ near −3.5 and a small ε₂.", "From 2.38 eV to 3.00 eV, ε₁ is negative for one polarisation and positive for another, and that is the widest of several such stretches. But to count as hyperbolic it has to be larger in size than ε₂ in both, and no such range is 0.05 eV wide. Within that stretch it comes nearest at 2.72 eV, where ε is 2.5 + 16i across c and −4.9 + 16i along c."]}, "run_times": {"this_property": ["r²SCAN single point with independent-particle optics (12 atoms, 600 k-points, 210 bands, k·p interpolation between the k-points, spin-polarised): 2.0 min on 16 vCPUs (Intel Xeon)."]}}